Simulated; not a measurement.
{"formula": "Be2Si2As3P", "space_group": "C2", "property": "point defect", "of": {"defect": "Be vacancy"}, "method": {"name": "HSE06 supercell at one k-point, with the atoms held where r²SCAN left them after a search in PBEsol, and corrected for its size", "program": "VASP 6.6.1, with our DFT code for the band gap and the permittivities, and pydefect 0.10.1 for the correction", "known_error": "This sort of defect wasn't checked systematically, but donors' levels deeper than 0.1 eV were 0.3 eV from measured ones on average, and anion vacancies' 0.5 eV."}, "notes": ["Charges from +2 to −2 were calculated, in a supercell of 48 atoms whose images lie 9.9 Å apart. There, at one mean-value k-point, away from Γ, VASP relaxed 35 defect structures with PBEsol, and then, with r²SCAN, the best at each charge that the defect held. A relaxation stops, often at its first step in the second functional, once it is predicted to gain under 4 meV more in the first or 8 meV in the second, and that gain is counted. One that runs out of steps may have up to 50 meV left. The size correction (after Kumagai and Oba) uses a static permittivity of 10.3 to 10.7 by axis.", "At a charge of 0 or above, the vacancy's holes can bond the anions around it in many ways. So further starting structures brought those anions together, or moved one towards the empty site. The most promising new structures, if any, were also relaxed in r²SCAN, and count where it finds them clearly lower. A still lower one isn't ruled out.", "The remaining notes are on the crystal's structure and ground state.", "The gap in r²SCAN is typically 20 to 30% too narrow, by our tests."], "caution": "Some of these results are doubtful; see the notes after them.", "values": {"host_band_gap_eV": 1.6, "stable_charges": [0, -1, -2], "further_charges_may_be_stable": true, "transition_levels": [{"charges": "0/-1", "above_valence_band_eV": 0.52, "below_conduction_band_eV": 1.08}, {"charges": "-1/-2", "above_valence_band_eV": 0.92, "below_conduction_band_eV": 0.69}]}, "structure": {"cell": {"a": 11.766, "b": 5.283, "c": 5.275, "beta": 116.52}, "sites": [["Be", "4c", 0.1219, 0, 0.8638], ["Si", "4c", 0.1232, 0.5138, 0.379], ["As", "2a", 0, 0.2419, 0], ["As", "4c", 0.25, 0.2577, 0.7682], ["P", "2b", 0, 0.7697, 0.5]], "relaxed_in": "r²SCAN", "starting_structure": "a calculated one from the Open Quantum Materials Database"}, "ground_state": {"method": "r²SCAN", "program": "our DFT code", "energy_above_hull_meV_per_atom": 4, "magnetic_order": "none"}, "notes_on_the_results": {"notes": ["VASP then ran HSE06 on four of the defect's structures and on the perfect cell, with the atoms held. Those are the states that were stable in r²SCAN or might become so, and the hybrid hasn't tested any other charge. The valence-band top is the perfect cell's highest level, moved by r²SCAN's step from its k-point to the true top, and the gap of 1.6 eV is HSE06's by our DFT code.", "As the Fermi level rises through the gap, the defect's charge goes from 0 to −1, then −2. (0/−1) lies 0.52 eV above the valence-band top and 1.08 eV below the conduction-band bottom. (−1/−2) lies 0.92 eV above the valence-band top and 0.69 eV below the conduction-band bottom. No positive state was found to be stable in the gap (though the crossing (+2/0) lies only 0.05 eV inside the valence band).", "Counting from the valence-band top, the study from r²SCAN's energies, in the same gap, has (+2/0) at 0.09 eV; (0/−1) at 0.35 eV; (−1/−2) at 0.73 eV.", "At a charge of −2, its nearest P (at first 2.18 Å away) moves by under 0.05 Å on average, and its 3 nearest As (at first 2.25 Å away) move about 0.1 Å inwards. At a charge of −1, with one unpaired electron and 45% of the atoms' spin on two As, its nearest P (at first 2.18 Å away) moves about 0.05 Å inwards, and its 3 nearest As (at first 2.25 Å away) move about 0.1 Å inwards. At a charge of 0, its nearest P (at first 2.18 Å away) moves about 0.05 Å inwards, and its 3 nearest As (at first 2.25 Å away) move about 0.15 Å inwards.", "At a charge of 0 and −1 a carrier has a wide orbital, which in so small a cell gains up to 0.15 eV too much by exchange with itself, so it may be bound that much less.", "The study in r²SCAN has these doubts, which the hybrid hasn't tested. With the Fermi level at the valence-band top, Si on Be's site and a distant vacancy of Si together cost 0.7 eV less, so there this vacancy may turn into such a pair."]}, "run_times": {"this_property": ["Our DFT code, r²SCAN single point (8 atoms, 60 k-points): 9 s on 4 vCPUs (AMD EPYC).", "Our DFT code, HSE06 single point with band energies, 2 runs (8 atoms, 5×5×5 k-mesh, bands at 1 k-point): 63 to 67 s each on 16 vCPUs (AMD EPYC).", "Our DFT code, r²SCAN single point with band energies (8 atoms, 128 k-points, bands at 4 k-points): 13 s on 4 vCPUs (AMD EPYC).", "Our DFT code, r²SCAN DFPT Γ-point phonons, permittivity and Born charges with their ground state (8 atoms, 147 k-points, 9×9×9 k-mesh for the density and further k-points of its own for the field's response): 96 s on 16 vCPUs (AMD EPYC).", "pydefect, finite-size charge corrections, 27 runs: 2 to 4 s each on 4 vCPUs, summing to 63 s.", "Its runs, timed or not, include those on the perfect crystal, and the semilocal search for the defect's structures."]}}